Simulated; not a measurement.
{"formula": "YInO3", "space_group": "P6_3cm", "property": "dielectric response", "method": {"name": "r²SCAN perturbation theory, at 0 K", "program": "dft", "known_error": "In our tests against measurements, in r²SCAN, electronic permittivities of main-group and closed-shell compounds were typically 4% too high (65 crystals), and static ones under 20 were 4% off (85, mostly measured at room temperature)."}, "notes": ["The indices and the reflectance, at normal incidence, hold well below the gap and above the vibrations, and the polarisability is by Clausius and Mossotti's relation. A single permittivity is a mean over directions, and the single index and the reflectance follow from the mean electronic permittivity. The principal indices are listed lowest first, and the birefringence is their spread.", "Tensors have x along a and y in the plane of a and b, and a Born tensor is that of the atom at its site's listed position, with a row for each direction of the field. An element's sites are numbered in the structure's order.", "The listed frequencies are harmonic, at Γ and transverse, with each degenerate set given once. Stability away from Γ wasn't calculated.", "The static permittivity is for a cell that keeps its shape, so it leaves out any part from a piezoelectric strain.", "The remaining notes are on the crystal's structure and ground state.", "The gap in r²SCAN is typically 20 to 30% too narrow, by our tests."], "caution": "The crystal's structure or ground state is in some doubt; see the notes after the results.", "values": {"static_permittivity": 12.6, "electronic_permittivity": 4.05, "ionic_permittivity": 8.58, "refractive_index": 2.01, "principal_refractive_indices": [2.004, 2.004, 2.033], "birefringence": 0.029, "reflectance_below_the_gap": 0.113, "electronic_polarisability_Å3_per_formula_unit": 8.43, "static_permittivity_tensor": [[12.7, 0, 0], [0, 12.7, 0], [0, 0, 12.5]], "electronic_permittivity_tensor": [[4.02, 0, 0], [0, 4.02, 0], [0, 0, 4.13]], "born_charges_e": [{"site": "Y1", "mean": 3.74, "tensor": [[3.86, 0, 0], [0, 3.86, 0], [0, 0, 3.49]]}, {"site": "Y2", "mean": 3.75, "tensor": [[3.92, 0.06, 0], [-0.06, 3.92, 0], [0, 0, 3.4]]}, {"site": "In", "mean": 3.09, "tensor": [[2.91, 0, -0.17], [0, 2.91, 0], [-0.02, 0, 3.45]]}, {"site": "O1", "mean": -2.18, "tensor": [[-2.25, 0, 0], [0, -2.25, 0], [0, 0, -2.06]]}, {"site": "O2", "mean": -2.16, "tensor": [[-2.26, -0.01, 0], [0.01, -2.26, 0], [0, 0, -1.96]]}, {"site": "O3", "mean": -2.35, "tensor": [[-2.35, 0, -0.22], [0, -2.31, 0], [-0.15, 0, -2.4]]}, {"site": "O4", "mean": -2.31, "tensor": [[-2.19, 0, -0.19], [0, -2.26, 0], [-0.12, 0, -2.49]]}], "infrared_active_frequencies_cm-1": [110, 145, 153, 157, 207, 214, 214, 238, 248, 286, 318, 329, 362, 375, 379, 425, 445, 483, 520, 547, 550, 598, 605], "permittivity_that_each_adds": [0.0, 0.0, 0.03, 0.21, 0.0, 0.01, 0.78, 0.05, 0.47, 4.88, 0.0, 0.79, 0.07, 0.19, 0.09, 0.01, 0.17, 0.49, 0.04, 0.29, 0.0, 0.0, 0.0], "other_optical_frequencies_cm-1": [76, 88, 123, 133, 134, 144, 152, 157, 189, 190, 217, 217, 223, 233, 233, 262, 281, 286, 319, 324, 326, 355, 364, 375, 409, 423, 476, 480, 482, 488, 518, 551, 597, 621, 641], "highest_polar_longitudinal_frequency_cm-1": 650}, "measured": ["Measured: highest zone-centre phonon 611 cm⁻¹ (powder, 295 K, Raman).", "Measured: static permittivity 10 (295 K, impedance spectroscopy)."], "structure": {"cell": {"a": 6.288, "c": 12.27}, "sites": [["Y", "2a", 0, 0, 0], ["Y", "4b", "1/3", "2/3", 0.0357], ["In", "6c", 0.3334, 0, 0.2703], ["O", "2a", 0, 0, 0.3023], ["O", "4b", "1/3", "2/3", 0.2422], ["O", "6c", 0.3059, 0, 0.0991], ["O", "6c", 0.3623, 0, 0.4397]], "relaxed_in": "r²SCAN", "starting_structure": "a measured one from the Crystallography Open Database"}, "ground_state": {"method": "r²SCAN", "program": "dft", "energy_above_hull_meV_per_atom": 4, "magnetic_order": "none"}, "notes_on_the_results": {"notes": ["Of the 8.58 that the ions add to the mean permittivity, 4.88 comes from the vibration at 286 cm⁻¹ (kinetic energy 81% O and 16% Y), 0.79 from that at 329 cm⁻¹ (58% O and 36% In) and 0.78 from that at 214 cm⁻¹ (70% O and 25% Y). The lowest vibration that adds 0.1 or more is at 157 cm⁻¹ (95% Y), and adds 0.21. The polar vibrations' mean frequency, weighted by what each adds and taken over inverse squares, is 282 cm⁻¹.", "The lowest optical vibration's kinetic energy is 64% In, 24% Y and 12% O, and the highest one's 90% O.", "The remaining notes are on the crystal's structure and ground state.", "Learned potentials relaxed some other structures of this formula and put them higher, and DFT didn't calculate them, so one may still be lower."]}, "run_times": {"this_property": ["r²SCAN DFPT Γ-point phonons, permittivity and Born charges with their ground state (30 atoms, 75 k-points, 144-point k-mesh for the field's response in a reduced basis): 40 min on 16 vCPUs (AMD EPYC)."]}}